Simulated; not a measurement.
{"formula": "MgAl2Te4", "space_group": "I-4", "property": "piezoelectric response", "method": {"name": "r²SCAN+rVV10, from the Berry phases and stresses of strained cells, the Born charges and the vibrations at Γ, at 0 K, with the response to a field in r²SCAN", "program": "dft", "known_error": "In our tests of r²SCAN on three crystals like wurtzite, d₃₃ was 2 to 20% from the measured one, and a soft crystal's coefficients, or those whose electrons' and atoms' parts largely cancel, can be much further off."}, "notes": ["The coefficients are the independent ones of one domain, in Voigt's notation, with x along a and y in the plane of a and b. e is for a held strain, and d for a free crystal. Both change sign in the inverted crystal.", "The values leave out spin–orbit coupling.", "The remaining notes are on the crystal's structure and ground state.", "The gap in r²SCAN+rVV10 is typically 20 to 30% too narrow, by our tests.", "With spin–orbit coupling a gap in r²SCAN+rVV10 is usually too narrow, so it needn't be nearer the real one than the gap without."], "caution": "Some of these results are doubtful; see the notes after them.", "values": {"largest_longitudinal_e_C_per_m2": 0.13, "largest_longitudinal_d_pC_per_N": 2.8, "largest_shear_d_pC_per_N": 6.5, "size_of_hydrostatic_d_pC_per_N": 0.0, "largest_longitudinal_g_mV_m_per_N": 36.9, "largest_thickness_coupling_k2_percent": 0.4, "largest_shear_thickness_coupling_k2_percent": 0.8, "largest_clamped_film_e31f_C_per_m2": 0.13, "largest_harvesting_figure_GPa": 0.22, "e_C_per_m2": {"e14": 0.11, "e15": -0.01, "e31": -0.02, "e36": 0.13}, "d_pC_per_N": {"d14": 4.1, "d15": -0.4, "d31": -0.9, "d36": 6.3}, "elastic_constants_GPa": {"C11": 46.1, "C12": 20.0, "C13": 27.5, "C33": 46.6, "C44": 25.9, "C66": 21.0, "C16": 0.9}}, "structure": {"cell": {"a": 6.194, "c": 11.756}, "sites": [["Mg", "2a", 0, 0, 0], ["Al", "2b", 0, 0, 0.5], ["Al", "2c", 0, 0.5, 0.25], ["Te", "8g", 0.23, 0.2462, 0.6359]], "relaxed_in": "r²SCAN+rVV10", "starting_structure": "a calculated one, made by putting other elements into a structure from the Materials Project or the Crystallography Open Database and relaxing it with the learned potential PET-OMat"}, "ground_state": {"method": "r²SCAN+rVV10", "program": "dft", "energy_above_hull_meV_per_atom": 0, "magnetic_order": "none"}, "notes_on_the_results": {"notes": ["The longitudinal e is largest in size along (x, y, z) = (0.55, 0.61, 0.58), at +0.13 C/m². Of that, −0.48 comes from the electrons with the atoms held, and +0.61 from the atoms' shifts.", "A plate's most nearly longitudinal thickness vibration has a coupling k² of up to 0.4%, with the plate's normal along (x, y, z) = (0.55, 0.63, 0.54). Along it, the static permittivity with the cell held is 8.5, and the stiffness against stretching is 64 GPa. A shear thickness vibration's k² is up to 0.8%, with the normal along (x, y, z) = (−0.05, 0.73, 0.68). Its motion is along (x, y, z) = (1.00, 0.05, 0.05), with an e of 0.12 C/m² in size and a stiffness at zero field of 23.1 GPa. The static permittivity along that normal is 8.6.", "In a film that its substrate holds in the plane, the transverse coefficient e₃₁,f, which is the charge on its faces for a stretch in the plane, is up to 0.13 C/m² in size, with the film's normal along c. With that normal, e₃₁,f is −0.13 C/m² for a stretch along (x, y, z) = (0.75, −0.66, 0.00), against +0.13 for one across that. Of the −0.13, +0.43 comes from the electrons with the atoms held, and −0.56 from the atoms' shifts, to which the vibration at 269 cm⁻¹ (78% Al and 16% Te, by kinetic energy) gives −0.32. The harvesting figure e₃₁,f²/ε is up to 0.22 GPa, with the normal along c, where the film's relative permittivity is 8.8.", "In size, the largest longitudinal d is 2.8 pC/N, along (x, y, z) = (0.53, 0.62, 0.58). The largest voltage coefficient g of a plate with electrodes on its faces, which is d over the free crystal's permittivity, both along its normal, is 36.9 mV m/N, along (x, y, z) = (0.53, 0.63, 0.57). The largest shear coefficient of any cut is 6.5 pC/N in size, with the field along c, and the shear in the plane normal to the field. The crystal isn't polar, so an equal pressure on all sides gives no polarisation.", "The electrons' and the atoms' parts largely cancel, so e and the figures that follow from it are rough.", "The remaining notes are on the crystal's structure and ground state.", "Learned potentials relaxed some other structures of this formula and put them higher, and DFT didn't calculate them, so one may still be lower."]}, "run_times": {"this_property": ["r²SCAN+rVV10 finite-difference Γ-point phonons with their ground state (7 atoms, 75 k-points): 34 s on 16 vCPUs (AMD EPYC).", "r²SCAN DFPT permittivity and Born charges with their ground state (7 atoms, 75 k-points, further k-points of its own for the field's response): 19 s on 16 vCPUs (AMD EPYC).", "r²SCAN+rVV10 single point with Berry-phase polarisation, 5 runs (7 atoms, 4×4×4 k-mesh): 11 to 21 s each on 4 vCPUs (AMD EPYC), summing to 84 s.", "Together these used 20 vCPU-minutes."]}}